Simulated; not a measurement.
{"fragment": "RhCl(PF3)2", "formula": "RhP2ClF6", "covered_by": "H*, 20 in the cell, or 12.7 a nm²", "face": "Rh(111)", "about": "Part of a network of reactions for the thermal atomic layer deposition of Rh on itself. The slab was cut from the crystal at rev-vdW-DF2's lattice (a = 3.811 Å), and is 6.6 Å thick, with its lowest 50% of atoms held. In rev-vdW-DF2's tests of this slab with Cl, CO and an adatom, a finer k-mesh than the energies' moved an energy of adsorption by up to 0.01 eV (0.6%), a wider cell (where the site was the same) by 0.04 eV (2.1%), and more held layers by 0.06 eV (3.0%), where the percentages are of those energies' mean size. The clean slab has no moment in rev-vdW-DF2, but r²SCAN+rVV10 has a magnetic state that is 3 meV an atom lower, which isn't used.", "method": "Plane-wave PAW DFT in our DFT code. rev-vdW-DF2 made the structures and vibrations, from starts that learned potentials proposed, and r²SCAN+rVV10, optB88-vdW and RPBE are single points on those structures. optB88-vdW is close kin to rev-vdW-DF2, so their agreement shows little. RPBE has no dispersion, so it binds large fragments too weakly, to the slab and to each other. A star marks what is adsorbed. Energies are electronic, with no zero-point energy unless they say so. PET-MAD ran with D3 dispersion. The slab is Rh100, with its lowest 50 atoms held, in a cell of 1.57 nm² by 25 Å, with a dipole correction. Its k-mesh is 2×2 shifted for structures and 3×3 for energies, which are extrapolated from a Gaussian smearing of 0.2 eV. Each energy had a search for lower electronic states. rev-vdW-DF2's also tested for a magnet, and the other methods have spin only where it found one. In a bond or a structure the slab's atoms are marked (s) and the layer's (l), and z is from the slab's highest atom under the layer alone. Atoms count as bonded within 1.22 times the sum of their covalent radii plus 0.1 Å, and hollows of different stacking aren't told apart. Wavenumbers are with the slab held still, so by the reduced mass the stretch of a bond to one of its atoms is too low, by up to about half where that atom is much the lighter. The layer is held still too, so the stretch of a heavy atom's bond to one of its light atoms can be several times too low. The layer's copies are spectators, and whatever the equation names is added to them. Every structure has that same count, which stay whole on the slab but are arranged anew, and its energy is taken against the layer alone, as its own search arranged it, which needn't be the lowest way. What is added can squeeze the spectators into the rest of a small cell, which can cost more than on a wide face at this coverage. Only a metal atom that is added, bare or in a complex, may bond to spectators, and not if one of its ligands is their like. Any other bond to one counts as another species, and so as another step. Whether such a layer would form, or last at a process's temperature, isn't tested here.", "the_layer_alone_in_rev-vdW-DF2": {"copies_by_their_bonds": {"H to 3 Rh": 20}}, "known_errors": ["Against 9 binding energies of H, O and small molecules on Ru, Rh and Ir, derived from measurements, the mean absolute error was 0.33 eV (29% of the mean size) in rev-vdW-DF2, 0.49 (43%) in r²SCAN+rVV10, 0.33 (29%) in optB88-vdW and 0.29 (25%) in RPBE. In rev-vdW-DF2, all of them were too strong. RPBE's error is mostly that of NH₃ and two alkanes, which it binds too weakly or not at all. In rev-vdW-DF2, 7 differences between them of over 0.2 eV (0.61 on average) were 25% off, and 100% had the right sign. So rev-vdW-DF2 missed our pass mark (0.2 eV and 25%, with differences under 50% off and 85% right in sign). Trends between faces are barely tested. No measured case had a halogen, a precursor or a large ligand, or was on Mo or a compound.", "In all 26 whole reactions that were checked against tabulated enthalpies (of metal halides, carbonyls and RuO₄), all four methods put the way from the gaseous precursor to the film too far uphill, by a mean 1.6 to 1.9 eV a molecule (47% to 57% of the mean size). Their spread doesn't show this error, and how it's shared among the steps is unknown.", "That check is of clean faces. Among spectators only two values were checked, water's binding among O on Ru and CO's barrier to burning among O on Rh (with 0.44 of a layer, against the measured 0.5), and the mean absolute error was 0.18 eV (20% of the mean size) in rev-vdW-DF2, 0.33 (37%) in r²SCAN+rVV10, 0.18 (21%) in optB88-vdW and 0.27 (30%) in RPBE. These are too few for a pass.", "A lower arrangement may exist. A fragment that is no step's reactant has seldom had such a start.", "Of 161 random states and tops on covered faces, a search twice as long from another seed found one lower by over 0.1 eV for 29 (18%), by 1.12 eV at most, and only a higher one for 25. It found one for 1 of the 2 that had none.", "In 14 random cases with no spin in the narrower cells, VASP's r²SCAN+rVV10 gave the saddles' heights over their two ends within 0.008 eV of this program's on average (1.0% of their mean size), and 0.04 eV at worst."], "search": "The learned potential PET-MAD relaxed 56 starts, and then 32 changes to the lowest. The starts brought the free molecule down onto the layer or into a hole in it, or took its poses from the clean face, so a lower form may lie behind a barrier. Some were set aside, as it broke up (3 starts). Another learned potential relaxed the lowest again. DFT relaxed 4 of the proposed structures.", "reaction": "RhCl(PF3)2(g) → RhCl(PF3)2*", "its_energy_eV": {"covered": {"rev-vdW-DF2": -2.94, "r²SCAN+rVV10": -3.3, "optB88-vdW": -3.04, "RPBE": -1.17, "range": "2.13 eV, 82% of their mean size (0.36 eV without RPBE)", "signs": "agree"}, "clean": {"rev-vdW-DF2": -3.33, "r²SCAN+rVV10": -3.86, "optB88-vdW": -3.39, "RPBE": -1.48}}, "rise_from_the_clean_face_eV": {"rev-vdW-DF2": 0.38, "r²SCAN+rVV10": 0.56, "optB88-vdW": 0.36, "RPBE": 0.31, "range": "0.25 eV, 62% of their mean size (0.20 eV without RPBE)", "signs": "agree"}, "entrance": "PET-MAD pressed the molecule through the layer onto the slab and lifted it off in several ways, and DFT relaxed only the highest point of the lowest one or two, with the height of its centre held and springs that keep its bonds from stretching far, which can raise it. A point whose layer then moved by over 0.8 Å is passed over, so the easiest way in may be lower. It lay 2.8 Å from the slab, and at -0.46 eV against the free molecule in rev-vdW-DF2. So no clear barrier over the gas was seen, but the potential may hide one further in.", "in_rev-vdW-DF2": {"bonded": "Rh to 3 Rh; Cl to 1 Rh", "bonded_on_the_clean_face": "Rh to 3 Rh; Cl to 1 Rh; P to 1 Rh", "bonds_to_the_slab_Å": {"Rh1–Rh(s)": [2.58, 2.64, 2.68], "Cl2–Rh(s)": [2.4]}, "own_bonds_Å": {"Rh1–Cl2": 2.48, "Rh1–P4": 2.19, "F3–P4": 1.58, "P4–F5": 1.58, "P4–F6": 1.58, "Rh1–P8": 2.19, "F7–P8": 1.58, "P8–F9": 1.58, "P8–F10": 1.58}, "bader_charge_e": -0.21, "bader_charges_e": {"Rh1": 0.04, "Cl2": -0.38, "F3": -0.79, "P4": 2.45, "F5": -0.8, "F6": -0.8, "F7": -0.79, "P8": 2.44, "F9": -0.8, "F10": -0.8}, "work_function_eV": {"the_layer_alone": 5.44, "with_it": 5.59}, "wavenumbers_cm-1": "19 25 37 41 47 65 78 82 87 133 174 178 189 197 207 234 255 281 338 348 354 365 480 496 794 812 817 822 829 852", "to_the_nearest_spectators_Å": ["F6–H(l) 2.67", "Cl2–H(l) 2.72", "F5–H(l) 2.73"], "structure_Å": "Rh1 0.00 0.00 2.08; Cl2 2.30 0.89 2.34; F3 0.27 -1.50 4.95; P4 0.22 -1.74 3.39; F5 -0.86 -2.89 3.40; F6 1.52 -2.63 3.29; F7 -1.19 0.96 4.97; P8 -1.28 1.18 3.41; F9 -1.14 2.76 3.43; F10 -2.85 1.10 3.29; Rh(s) -1.55 -0.71 0.01; Rh(s) 1.11 -0.76 -0.12; Rh(s) -0.25 1.56 -0.03; Rh(s) 2.46 1.54 0.04; H(l) 1.10 -3.83 0.94; H(l) 2.45 3.21 0.94; H(l) -1.58 -3.84 0.95"}, "doubts": ["Some of these results are doubtful; see the notes after them."], "notes_on_the_results": {"doubts": ["On PET-MAD 12 of 64 starts of RhCl(PF3)2* on the clean face broke up, so it may split as it lands. Its state is only the lowest that stayed whole."]}, "run_times": ["a search for a fragment's layers with the learned potential PET-MAD (137 atoms): 1,607 s on 16 vCPUs (AMD EPYC).", "anneals by molecular dynamics, and relaxations with a learned potential, and not DFT (120 atoms): 125 s on one shared H100.", "relaxations with a learned potential, and not DFT, 2 runs (120 to 130 atoms): 1 to 2 s each on one shared H100.", "rev-vdW-DF2 relaxation of a slab in our DFT code, 8 runs (120 to 130 atoms): 61 to 587 s each on 16 vCPUs (AMD EPYC, Intel Xeon).", "rev-vdW-DF2 single point on a slab in our DFT code, with a search for lower electronic states, 7 runs (120 to 130 atoms): 41 to 2,049 s each on 16 vCPUs (AMD EPYC, Intel Xeon).", "a search for a fragment's poses with the learned potential PET-MAD (110 atoms): 782 s on 16 vCPUs (AMD EPYC).", "a search for a fragment's poses among spectators with the learned potential PET-MAD (130 atoms): 1,088 s on 16 vCPUs (AMD EPYC).", "r²SCAN+rVV10 single point on a slab in our DFT code, with a search for lower electronic states, 4 runs (120 to 130 atoms): 307 to 594 s each on 16 vCPUs (AMD EPYC, Intel Xeon).", "optB88-vdW single point on a slab in our DFT code, with a search for lower electronic states, 4 runs (120 to 130 atoms): 83 to 169 s each on 16 vCPUs (AMD EPYC).", "RPBE single point on a slab in our DFT code, with a search for lower electronic states, 4 runs (120 to 130 atoms): 66 to 122 s each on 16 vCPUs (AMD EPYC).", "rev-vdW-DF2 force constants of an adsorbate by finite differences in our DFT code, 2 runs (130 atoms): 1,071 to 1,080 s each on 16 vCPUs (AMD EPYC).", "rev-vdW-DF2 relaxation with a molecule's height held in our DFT code, with the learned potential PET-MAD choosing the steps, 2 runs (130 atoms): 597 to 1,485 s each on 16 vCPUs (AMD EPYC, Intel Xeon)."]}